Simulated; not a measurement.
{"formula": "CuInO2", "space_group": "R-3m", "property": "barrier to an ion's migration", "of": {"ion": "Cu", "charge": 1, "mechanism": "interstitial", "path": "the easiest"}, "method": {"name": "HSE06 in a supercell, on paths from nudged elastic bands in the learned potential PET-MAD", "program": "The DFT code, with UPET 0.3.1 and ASE 3.30 for the paths", "known_error": "In our tests on 21 barriers of charged defects in insulators, nearly all of them vacancies, HSE06 missed the measured one by 0.16 eV on average and was too low in 17, where r²SCAN missed by 0.13 eV."}, "notes": ["The barrier is the least energy, above the lowest form of one isolated interstitial, at which the hops that were found join into an endless path. The energy to make the interstitial, its binding to other defects, and zero-point motion are left out.", "The supercell has 64 atoms and repeats every 9.6 Å, with the crystal's lattice held. The interstitial is made by adding Cu⁺, against a uniform background charge, so no polaron goes with it. The lattice is r²SCAN's, and HSE06's own could give another barrier. The potential has no notion of charge, so its own energies may be those of another charge.", "The potential's own figures, the hops' lengths and the size corrections come from structures that the learned potential PET-MAD relaxed and DFT didn't. The potential was trained on r²SCAN, and has no notion of charge.", "Each energy has its own size correction, for the strain between the defect and its periodic copies, which the potential finds in a cell of 256 atoms.", "HSE06 samples the supercell's whole zone with a mesh of 4 k-points.", "The search follows a limited number of forms and hops, and can miss a lower path.", "Fixed settings of the search for hops, unless a run says otherwise: BFGS relaxes the defect's forms to 0.015 eV/Å or for 150 steps, whichever comes first. Each hop is first relaxed halfway along, in up to 5 of the roomiest ways past the atoms in between. Only hops that may bear on a barrier, and a few more, get a band, by one of those ways. Another way gets one only if its middle lies below that band's top, so a lower way can be missed. A band starts with 5 to 9 images between its ends, and has springs of 1 eV/Å² and the improved tangent. FIRE moves it to 0.3 eV/Å or for 25 steps, and then, with its top image climbing and looser limits for the others, to 0.04 eV/Å or for 80 steps. A band that passes a resting place is split there. A top image that hasn't settled is then moved on its own, by BFGS. A hop is given up if its ends relax to other places, if over 0.12 eV/Å is left on its top image, or if an atom jumps over 2.2 Å between images. In a larger cell BFGS relaxes each form and saddle to 0.01 eV/Å or for 110 steps, with a saddle kept from moving along its unstable mode, or along its band if none is found. It counts as lost there if its fastest atom's distance to one of its 4 nearest neighbours changes by over 0.3 Å. Any band still running 120 minutes into the search is stopped, and so is any relaxation at 180 minutes.", "Fixed settings of the denser bands in PET-MAD: up to 12 hops that still have no saddle, and may decide the easiest path or the barrier that was asked for, get such bands from two starts, and keep the lower. Those have 7 to 35 images between their ends, whatever number the run has set, and springs of 5 eV/Å². FIRE moves them whole for up to 250 steps, and only then do their top images climb, by BFGS. They are given up 220 minutes into the search, and in this potential the search's other two limits on time are 180 minutes longer than usual.", "Fixed settings of DFT's correction of a hop: it takes up to 10 quasi-Newton steps, which start from the potential's force constants and move no atom over 0.2 Å. They end once the next is predicted to change the energy by under 0.02 eV, or 0.06 after the last that is allowed, and that change is added. A saddle whose first forces reach 0.15 eV/Å (rms) is also tested by a step off it, if any step is left. HSE06 takes its own such steps after the semilocal functional's, from that one's geometry and force constants wherever it has settled the cell.", "The remaining notes are on the crystal's structure and ground state.", "r²SCAN binds monovalent Cu in oxides too weakly against divalent Cu and the metal, by about 0.1 eV for each Cu atom in our test against measurement. So it makes Cu₂O unstable against CuO and Cu, though the real one is stable.", "r²SCAN puts Cu's and Ag's filled d levels too high, so such a compound's gap is typically 0.8 to 1.5 eV too narrow, and can close."], "values": {"barrier_eV": 0.17, "path_crosses_the_crystal": "in the ab plane", "hops_calculated_in_DFT": [{"between": "form A and form B", "atoms_move_by_Å": [1.16, 0.88], "saddle_above_the_lowest_form_eV": 0.17}], "energy_above_the_lowest_form_eV": {"form A": 0.0, "form B": 0.14}, "neighbours_of_the_ion_that_moves_farthest": {"at_the_limiting_saddle": "2 O at 1.97 to 2.03 Å and 3 Cu at 2.31 to 2.56 Å", "nearest_other_atom_there": "O at 3.12 Å", "nearest_O_there_had_they_not_moved": "2.02 to 2.08 Å", "nearest_O_when_it_is_on_its_lattice_site": "2 at 1.83 Å"}, "size_correction_in_the_barrier_eV": 0.0, "by_the_learned_potential_alone": {"barrier_eV": 0.08, "energies_along_the_limiting_hop_without_size_correction_eV": [0.0, 0.0, 0.01, 0.03, 0.06, 0.08, 0.08], "limiting_hop_bows_by_Å": 0.0}}, "structure": {"cell": {"a": 3.307, "c": 17.318}, "sites": [["Cu", "3a", 0, 0, 0], ["In", "3b", 0, 0, 0.5], ["O", "6c", 0, 0, 0.1056]], "relaxed_in": "r²SCAN", "starting_structure": "a measured one from the Crystallography Open Database"}, "ground_state": {"method": "r²SCAN", "program": "dft", "energy_above_hull_meV_per_atom": 21, "magnetic_order": "none"}, "notes_on_the_results": {"notes": ["As the potential relaxes it, without DFT, the interstitial can rest in several forms. Form A is at (0.00, 0.00, 0.30), with 3 O at 2.27 to 2.35 Å, 4 In at 3.05 to 3.33 Å and 3 Cu at 2.34 Å. Form B, which is 0.07 eV higher, is a pair of Cu atoms 2.33 Å apart, in place of one on a site of Cu.", "For comparison, r²SCAN by the DFT code puts the limiting saddle 0.13 eV above the same form of the interstitial, with the same correction for the cell's size, where HSE06 has 0.17. r²SCAN's forces were already small for the saddle, which it left as the potential had relaxed it.", "On the interstitial as r²SCAN had relaxed it, HSE06 found forces of 0.13 eV/Å (rms), and took 1 step, which moved atoms by up to 0.10 Å. On the saddle as the potential had relaxed it, HSE06 found forces of 0.14 eV/Å (rms), and took 1 step, which moved atoms by up to 0.11 Å.", "Of 40 candidate hops, the potential has a finished band for 27. The search dropped 11 of the 40 beforehand, for lying over about 5 eV halfway or for sliding to another resting place. With no correction for the cell's size, it has the limiting hop's top at 0.08 eV. The lowest hops that this calculation left to the potential are one from form A to form A, of 2.12 Å, with its top at 0.15 eV; one from form B to form B, in which the interstitial only turns in place, 2 atoms moving by 1.18 and 1.16 Å, at 0.16 eV; one from form A to form B, in which 3 atoms move, but not in step, by 5.80, 1.95 and 1.16 Å, at 2.78 eV. Those with no finished band include one from form A to form B, in which 3 atoms move, by 5.23, 3.50 and 1.17 Å, whose roughly relaxed middle lies at 0.16 eV.", "In the supercell the potential has 0.08 eV for the saddle that limits its own easiest path, and on the same structures, with no atom moved, a second potential, PET-OMat, has 0.00 eV."]}, "run_times": {"this_property": ["HSE06 single point, 7 runs: from 6 s (4 atoms, 196 k-points) to 71 s (65 atoms, 4 k-points, charged cell) on 16 vCPUs (AMD EPYC), summing to 6.2 min.", "r²SCAN single point, 5 runs: from 5 s (4 atoms, 196 k-points) to 54 s (65 atoms, 4 k-points, charged cell) on 4 vCPUs (AMD EPYC), summing to 3.1 min.", "The learned potential PET-MAD, relaxations and nudged elastic bands for an interstitial's hops, then single points of the smaller cell in PET-OMat (65 atoms, at least 27 paths, minima and saddles relaxed again with 257 atoms): 69 min on 16 vCPUs (Intel Xeon).", "The learned potential PET-MAD, finite-difference Hessian to precondition DFT's steps, 3 runs (65 atoms): 45 to 54 s each on 4 vCPUs (Intel Xeon), summing to 2.5 min.", "Together these used 21 vCPU-hours."]}}